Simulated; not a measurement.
{"formula": "EuIn2", "space_group": "P6_3/mmc", "property": "magnetic ground state among collinear orders", "method": {"name": "r²SCAN", "program": "dft", "known_error": "On compounds whose moments are Eu's in our tests, it told rightly whether a magnet has a net moment or is an antiferromagnet in 40 of 65, gave a net moment to 25 of the 51 antiferromagnets, and gave moments to all 6 that have no magnetic order. Its competing phases and elements may have used one too. Put on one zero, their energies agreed within 0.13 meV per atom in nine of ten, but about one magnetic run in fifty ended in another state."}, "notes": ["The moments are spins alone, and a site's is that within a sphere whose radius is about 0.4 of its atom's shortest bond.", "The polarisation is averaged over about 0.1 eV.", "Eu's filled 4f levels lie too high, and can add states of one spin at the Fermi level, so the polarisation may be far too large.", "r²SCAN puts Eu's filled 4f levels too high, which narrows the gap of a compound of divalent Eu or closes it, and its volume can be 5% too small.", "r²SCAN can choose the wrong magnetic order in a metal."], "caution": "Some of these results are doubtful; see the notes after them.", "values": {"magnetic_order": "ferromagnetic", "kind_of_order_is_decided_in_this_method": true, "net_moment_μB_per_formula_unit": 7.03, "magnetisation_T": 0.97, "site_moments_μB": {"Eu": 6.9}, "spin_polarisation_at_fermi_level_percent": 58, "list_of_orders": [{"order": "parallel spins", "energy_meV_per_magnetic_atom": 0}, {"order": "spins opposed in none of the Eu–Eu pairs at 3.92 Å and 2/3 at 4.99 Å", "energy_meV_per_magnetic_atom": 4.7}, {"order": "spins opposed in half of the Eu–Eu pairs at 3.92 Å and none at 4.99 Å", "energy_meV_per_magnetic_atom": 9.1}, {"order": "spins opposed in half of the Eu–Eu pairs at 3.92 Å and 2/3 at 4.99 Å", "energy_meV_per_magnetic_atom": 15.5}, {"order": "spins opposed in all of the Eu–Eu pairs at 3.92 Å and 2/3 at 4.99 Å", "energy_meV_per_magnetic_atom": 17.2}]}, "structure": {"cell": {"a": 4.989, "c": 7.838}, "sites": [["Eu", "2b", 0, 0, 0.25], ["In", "4f", "1/3", "2/3", 0.0453]], "relaxed_in": "r²SCAN", "starting_structure": "a measured one from the Crystallography Open Database"}, "ground_state": {"method": "r²SCAN", "program": "dft", "energy_above_hull_meV_per_atom": 0}, "notes_on_the_results": {"notes": ["By their coarse meshes of k-points, the list's energies can be several meV off.", "Learned potentials relaxed some other structures of this formula and put them higher, and DFT didn't calculate them, so one may still be lower.", "This is the lowest state found from six collinear starts. The list's distances and energies, per Eu, are from rougher runs with fewer k-points, on the structure relaxed from parallel spins. With the full k-points, and relaxed only where that promised a gain, the best other state lies 4.5 meV per Eu higher. The list leaves out further states, from +27 up."]}}